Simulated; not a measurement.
{"series": "Ti(N(CH3)2)3(Cp)* → Ti(cyclo[CCHCHCHCH])(N(CH3)2)3* + H* (Cp is cyclopentadienyl, C5H5) on C54-TiSi₂(111)", "what_changes": "the layer that covers the face", "about": "These values are gathered from the members' own records, and the series may have further members that aren't given here. A pair of members is compared in the methods that have both. The methods disagree on it if two put it in opposite orders, each by more than any stated margin, and it's otherwise too close to tell if one is within that margin. Signs are counted likewise. A percentage is null where the mean size is within the margin. Agreement between methods doesn't show that they're right.", "quantities": [{"quantity": "the top above the free molecule, in eV", "methods_and_checks": ["Plane-wave PAW DFT. rev-vdW-DF2 made the structures and vibrations, from starts that learned potentials proposed, and r²SCAN+rVV10, optB88-vdW and RPBE are single points on those structures. optB88-vdW is close kin to rev-vdW-DF2, so their agreement shows little. RPBE has no dispersion, so it binds large fragments too weakly, to the slab and to each other. A star marks what is adsorbed. Energies are electronic, with no zero-point energy unless they say so. PET-MAD ran with D3 dispersion. A covered cell keeps its whole layer, and no barrier to getting through that is counted. Against 15 barriers of small molecules on Ru, Rh, Ir and NiAl, derived from measurements (three are those of functionals that match molecular beams, one of them RPBE), the mean absolute error was 0.41 eV (46% of the mean size) in rev-vdW-DF2, 0.50 (55%) in r²SCAN+rVV10, 0.35 (39%) in optB88-vdW and 0.16 (18%) in RPBE. On average rev-vdW-DF2 put the 7 from the gas 0.56 eV (77%) too low, the 5 splittings on the surface 0.29 eV (31%) too low and the 3 recombinations 0.28 eV (22%) too high. In rev-vdW-DF2, 29 differences between them of over 0.2 eV (0.87 on average) were 58% off, and 86% had the right sign. So rev-vdW-DF2 missed our pass mark (0.2 eV and 25%, with differences under 50% off and 85% right in sign). RPBE met it. Trends between faces are barely tested. No measured case had a halogen, a precursor or a large ligand, or was on Mo or a silicide. That check is of clean faces. Among spectators only two values were checked, water's binding among O on Ru and CO's barrier to burning among O on Rh (with 0.44 of a layer, against the measured 0.5), and the mean absolute error was 0.18 eV (20% of the mean size) in rev-vdW-DF2, 0.33 (37%) in r²SCAN+rVV10, 0.18 (21%) in optB88-vdW and 0.27 (30%) in RPBE. These are too few for a pass."], "members": [{"member": "none", "rev-vdW-DF2": -0.19, "r²SCAN+rVV10": -0.25, "optB88-vdW": -0.21, "RPBE": 1.83}, {"member": "(Cp)*, 5 in the cell, or 2.8 a nm² (Cp is cyclopentadienyl, C5H5)", "rev-vdW-DF2": 0.43, "r²SCAN+rVV10": 0.42, "optB88-vdW": 0.22, "RPBE": 3.35}, {"member": "N(CH3)2*, 6 in the cell, or 3.3 a nm²", "note": "On the lowest proposed path DFT found no saddle, and its start relaxed straight to the products. Its own record lists doubts.", "r²SCAN+rVV10": 1.32, "optB88-vdW": 0.91, "RPBE": 2.93}, {"member": "I*, 8 in the cell, or 4.4 a nm²", "note": "Its own record lists doubts. ", "rev-vdW-DF2": 0.48, "r²SCAN+rVV10": 0.53, "optB88-vdW": 0.25, "RPBE": 3.61}, {"member": "CH3*, 14 in the cell, or 7.7 a nm²", "note": "Its own record lists doubts. ", "rev-vdW-DF2": 2.2, "r²SCAN+rVV10": 2.09, "optB88-vdW": 2.17, "RPBE": 5.87}, {"member": "Cl*, 16 in the cell, or 8.8 a nm²", "note": "Its own record lists doubts. ", "r²SCAN+rVV10": 1.85, "optB88-vdW": 1.66, "RPBE": 5.25}, {"member": "Si*, 16 in the cell, or 8.8 a nm²", "note": "Its own record lists doubts.", "r²SCAN+rVV10": -0.44, "optB88-vdW": -0.41, "RPBE": 1.81}, {"member": "H*, 24 in the cell, or 13.2 a nm²", "note": "Its own record lists doubts. ", "r²SCAN+rVV10": 0.11, "optB88-vdW": -0.45, "RPBE": 2.11}, {"member": "Ti*, 32 in the cell, or 17.6 a nm²", "note": "Its own record lists doubts.", "rev-vdW-DF2": -3.42, "r²SCAN+rVV10": -3.68, "optB88-vdW": -3.45, "RPBE": -0.82}]}]}